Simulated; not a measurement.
{"formula": "C3H8N4O2", "space_group": "P2_1/c", "property": "spin–orbit splittings at the band edges", "method": {"name": "r²SCAN with spin–orbit coupling", "program": "dft", "known_error": "In our tests on 11 semiconductors with no atom heavier than tellurium, r²SCAN's split-off energies were typically 5% under the measured ones (in Carrier and Wei, arXiv:cond-mat/0403409), while its gaps are usually too narrow, and its spin splittings have had only one test against measurement (Sakano et al., arXiv:1205.3005)."}, "notes": ["The bands, and so the gap, were made self-consistent with spin–orbit coupling, with no atom moved.", "The crystal has an inversion, which with time reversal keeps every level twofold, so no band's spins are split.", "Coordinates of k are in the reciprocal axes of the conventional cell.", "The remaining notes are on the crystal's structure and ground state.", "In a crystal of molecules, the gap in r²SCAN+rVV10 was typically 35 to 45% narrower than by G₀W₀ in our tests."], "caution": "The crystal's structure or ground state is in some doubt; see the notes after the results.", "values": {"r²SCAN_gap_without_the_coupling_eV": 3.47, "r²SCAN_gap_with_the_coupling_eV": 3.47, "valence_top_at": "near k = (0.5, 0, −0.46)", "conduction_bottom_at": "near k = (0.46, 0, −0.71)", "valence_spin_splitting_meV": 0, "valence_spin_splitting_coefficient_α_eV_Å": 0, "conduction_spin_splitting_meV": 0, "conduction_spin_splitting_coefficient_α_eV_Å": 0}, "structure": {"cell": {"a": 4.004, "b": 15.74, "c": 9.497, "beta": 108.57}, "sites": [["C", "4e", 0.1683, 0.0988, 0.399], ["C", "4e", 0.2491, 0.0716, 0.2596], ["C", "4e", 0.2129, 0.6241, 0.4625], ["H", "4e", 0.1006, 0.2224, 0.1526], ["H", "4e", 0.0327, 0.1599, 0.3826], ["H", "4e", 0.0037, 0.0518, 0.4295], ["H", "4e", 0.1904, 0.5046, 0.3886], ["H", "4e", 0.2233, 0.7462, 0.5163], ["H", "4e", 0.3836, 0.0104, 0.2767], ["H", "4e", 0.4248, 0.1173, 0.2329], ["H", "4e", 0.4125, 0.1057, 0.4917], ["O", "4e", 0.0593, 0.121, 0.7243], ["O", "4e", 0.426, 0.225, 0.8067], ["N", "4e", 0.0618, 0.5617, 0.3697], ["N", "4e", 0.088, 0.7027, 0.4421], ["N", "4e", 0.327, 0.1499, 0.8178], ["N", "4e", 0.4973, 0.0972, 0.9251]], "relaxed_in": "r²SCAN+rVV10", "starting_structure": "a measured one from the Crystallography Open Database"}, "ground_state": {"method": "r²SCAN+rVV10", "program": "dft", "energy_above_hull_meV_per_atom": 324, "magnetic_order": "none"}, "notes_on_the_results": {"notes": ["Without the coupling, neither edge is a threefold level that lies clear of the other bands, so no split-off energy is given.", "The remaining notes are on the crystal's structure and ground state.", "Its volume ends 8% smaller and its cell's a ends 7% shorter than in the measured structure from which it began. The calculation leaves out thermal and zero-point expansion."]}, "run_times": {"this_property": ["r²SCAN single point, 2 runs (68 atoms): 9 s (16 k-points) and 28 s (72 k-points) on 16 vCPUs (Intel Xeon).", "r²SCAN single point with band energies, 3 runs (68 atoms, 16 k-points): from 14 s (bands at 20 k-points) to 39 s (bands at 57 k-points) on 16 vCPUs (Intel Xeon), summing to 74 s.", "r²SCAN+SOC single point with band energies (68 atoms, 16 k-points, with a search for the band edges over many further k-points): 37 s on 16 vCPUs (Intel Xeon).", "Together these used 39 vCPU-minutes."]}}